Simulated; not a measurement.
{"formula": "TiPd", "space_group": "Pmma", "property": "relaxed structure and ground state", "method": {"name": "r²SCAN0", "program": "dft", "in_general": "The crystal is relaxed with density functional theory in a plane-wave PAW code, using r²SCAN0, a hybrid of r²SCAN with a quarter of exact exchange, with spin. DFT starts from a learned potential's guess (PET-MAD or PET-OMat) where that lies near the starting structure, and from the starting structure too where the guess goes far. A few collinear magnetic orders are tried wherever a moment survives, and the relaxation keeps the starting symmetry unless such an order lowers it. All this is at 0 K, for perfectly ordered crystals, without zero-point energy, spin–orbit coupling, a Hubbard U or long-range dispersion forces. Here r²SCAN relaxes each crystal first and searches its magnetic orders. r²SCAN0 then relaxes it again on a coarser k-mesh, and its energy is corrected to the usual mesh by the change that r²SCAN shows between the two. In HSE06, where we tested it, that leaves an error of about 2 meV per atom in an insulator, and up to 20 in a metal. Where both functionals give a crystal no moments and a gap of over 0.15 eV, and r²SCAN shows that the coarser mesh displaces its structure, that is corrected in the same way.", "caveats": ["In a magnetic alloy or element, r²SCAN0 has several states of the d orbitals, and one of lower symmetry may lie below this one. In our tests in HSE06 one did in four of eight such metals, by 0.04 to 0.21 eV per atom. Opposed spins can themselves lower the symmetry and reach such a state, so the difference between the two orders may be off by as much."]}, "notes": ["In a magnetic alloy or element, r²SCAN0 has several states of the d orbitals, and one of lower symmetry may lie below this one. In our tests in HSE06 one did in four of eight such metals, by 0.04 to 0.21 eV per atom. Opposed spins can themselves lower the symmetry and reach such a state, so the difference between the two orders may be off by as much.", "r²SCAN0 began from r²SCAN's result, and ran on a coarser k-mesh. Its energy is corrected to the usual mesh by the change that r²SCAN shows between the two, which in a metal leaves it uncertain by 5 to 20 meV per atom."], "structure": {"cell": {"a": 4.511, "b": 2.829, "c": 4.854}, "sites": [["Ti", "2e", 0.25, 0, 0.1923], ["Pd", "2f", 0.25, 0.5, 0.68]], "relaxed_in": "r²SCAN0", "starting_structure": "a calculated one from the Materials Project", "before_relaxation": {"space_group": "Pmma", "cell": {"a": 4.57, "b": 2.775, "c": 4.876}, "sites": [["Ti", "2e", 0.25, 0, 0.2025], ["Pd", "2f", 0.25, 0.5, 0.6866]]}}, "values": {"volume_Å3_per_atom": 15.49, "density_g_per_cm3": 8.27, "formation_energy_eV_per_atom": -0.6, "band_gap_eV": 0.0, "magnetic_order": "ferromagnetic", "net_spin_moment_μB_per_formula_unit": 1.37, "largest_atomic_spin_moment_μB": 1.01}, "notes_on_the_results": {"notes": ["Relaxed TiPd: space group Pmma, 4 atoms in the primitive cell, 15.49 Å³ per atom, 8.27 g/cm³", "Neighbours: Ti has 8 Pd (4 at 2.73, 2 at 2.76 and 2 at 2.86 Å) and 4 Ti (2 at 2.83 and 2 at 2.93 Å) [anticuboctahedron]. Pd has 8 Ti (4 at 2.73, 2 at 2.76 and 2 at 2.86 Å) and 4 Pd (2 at 2.83 and 2 at 2.85 Å) [anticuboctahedron].", "Formation energy: −0.600 eV per atom, from ω-Ti (space group P6/mmm, ferrimagnetic in the lowest state that our search found in r²SCAN0, unlike the real metal; r²SCAN0 puts this form 99 meV per atom lower than hcp Ti) and fcc Pd (space group Fm-3m, ferromagnetic in the lowest state that our search found in r²SCAN0, unlike the real metal).", "Magnetism: undecided, since r²SCAN0 can't rank its best parallel and opposed orders. The results here are for the one that is ferromagnetic, with a net moment of 1.37 μB per formula unit (μ₀M = 0.515 T). The moments within atomic spheres, whose radii are about 0.4 of each atom's shortest bond and so grow with it, are Ti 1.01, Pd 0.05 μB. r²SCAN searched the magnetic orders from 14 collinear starts, and its best with opposed spins was then relaxed in r²SCAN0 too. In r²SCAN0 that lies 4.1 meV per Ti above parallel spins, give or take 40 on these k-meshes, which is too little to rank them. In r²SCAN itself, the best order with opposed spins lies 1.5 meV per Ti below parallel spins.", "r²SCAN had relaxed the crystal to 15.53 Å³ per atom.", "Band gap (r²SCAN0): none, so it is a metal."]}, "run_times": {"this_calculation": ["r²SCAN single point, 17 runs: from 6 s (4 atoms, 480 k-points, light settings) to 56 s (16 atoms, 128 k-points, spin-polarised, light settings) on 4 vCPUs, summing to 4.5 min.", "r²SCAN single point, 9 runs (spin-polarised): from 5 s (8 atoms, 240 k-points, light settings) to 39 s (16 atoms, 880 k-points) on 16 vCPUs, summing to 2.6 min.", "r²SCAN single point, 2 runs (8 atoms, spin-polarised): 3 s (240 k-points, light settings) and 4 s (1,760 k-points) on one H100 GPU.", "r²SCAN relaxation, 6 runs: from 10 s (4 atoms, 600 k-points, spin-polarised, 9 steps) to 25 s (4 atoms, 3,366 k-points, spin-polarised, 5 steps) on 16 vCPUs, summing to 1.8 min.", "r²SCAN relaxation, 3 runs (7 steps): from 10 s (4 atoms, 600 k-points) to 43 s (8 atoms, 300 k-points, spin-polarised) on 4 vCPUs, summing to 84 s.", "r²SCAN relaxation (4 atoms, 3,520 k-points, spin-polarised, 6 steps): 6 s on one H100 GPU.", "r²SCAN single point (8 atoms, 256 k-points, spin-polarised, light settings): 31 s on 4 vCPUs (AMD EPYC 9R45).", "r²SCAN0 single point, 5 runs: from 1.8 min (4 atoms, 432 k-points) to 15 min (8 atoms, 216 k-points, spin-polarised) on 16 vCPUs, summing to 47 min.", "r²SCAN0 relaxation, 2 runs (spin-polarised): 13 min (4 atoms, 432 k-points, 4 steps) and 19 min (8 atoms, 216 k-points, 7 steps) on 16 vCPUs.", "Together these used 23 vCPU-hours and 12 s of an H100."]}}